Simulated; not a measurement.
{"formula": "Sc6Se5S", "space_group": "C2/m", "property": "optical response and colour of a metal", "method": {"name": "r²SCAN", "program": "dft", "known_error": "In our tests on 21 metals, its reflectance near 633 nm missed the measured one by 4 percentage points in the median, but by 19 to 28 in copper, TiN and AuAl₂, and in an earlier test by 38 in VN."}, "notes": ["The spectrum is that of independent particles, without local fields or spin–orbit coupling. The free electrons' damping isn't calculated, but taken as 0.1 eV. The transitions between bands are smeared by 0.1 eV, and their lifetimes, which would smooth peaks and dips, are left out.", "A reflectance is a flat surface's at normal incidence, and the colour is that of its mirror reflection in daylight. They and ε are means over polarisations. The film is free-standing and has that mean ε, and the sunlight is AM1.5G. The sphere is far smaller than the wavelength, and a value for a range is a mean over photon energy. The dip is the lowest clear local minimum from 390 to 750 nm, and its place is only rough."], "structure": {"cell": {"a": 6.66, "b": 11.541, "c": 6.645, "beta": 109.28}, "sites": [["Sc", "4i", 0.2768, 0, 0.7315], ["Sc", "8j", 0.2259, 0.3499, 0.729], ["Se", "2a", 0, 0, 0], ["Se", "4g", 0, 0.3277, 0], ["Se", "4h", 0, 0.166, 0.5], ["S", "2d", 0, 0.5, 0.5]], "relaxed_in": "r²SCAN", "starting_structure": "a calculated one from the Alexandria database"}, "values": {"unscreened_plasma_energy_of_free_electrons_eV": null, "polarisation_of_plasmon_and_onset": "none, as they are those of the mean ε", "lowest_plasmon_eV": null, "interband_onset_eV": null, "reflectance_percent": {"450 nm": 11, "550 nm": 44, "633 nm": 55, "650 nm": 56}, "permittivity_at_633_nm": {"ε1": -4.7, "ε2": 7.3}, "dip_in_reflectance": {"wavelength_nm": 430, "reflectance_percent": 9}, "interband_ε2": {"0.5 eV": 15, "0.75 eV": 64, "1 eV": 54, "1.25 eV": 29, "1.5 eV": 16, "2 eV": 6.8, "3 eV": 1.5, "5 eV": 7.2}, "plasmonic_quality_−ε1/ε2_at_633_nm": 0.65, "colour_CIELAB": {"L*": 72, "a*": -1, "b*": 46, "C*": 46}, "sunlight_absorbed_by_an_opaque_piece_percent": 48, "daylight_through_a_10_nm_film_percent": 61, "width_of_hyperbolic_range_eV": 0.0, "absorption_of_a_small_sphere_in_water_um2_per_um3": {"400 to 700 nm": 30, "700 to 1350 nm": 6.7}, "mean_interband_ε2_from_800_to_2500_nm": 40}, "ground_state": {"method": "r²SCAN", "program": "dft", "energy_above_hull_meV_per_atom": 14, "magnetic_order": "none"}, "notes_on_the_results": {"notes": ["In this method it is a semimetal, whose few free carriers depend on how the Fermi level is smeared. Their plasma energy comes out about 0.9 eV (1.1 along a, 0.8 perpendicular to the ab plane and 0.7 along b), which is too rough to count as a value, and the plasmon gets none either.", "Up to 8 eV, the mean ε₂ of the transitions between bands has local peaks of 70 at 0.8 eV and 8.5 at 5.4 eV. It is already over 1 at 0.3 eV, the lowest energy that is looked at, so no onset is given.", "At 633 nm, depending on the polarisation, the reflectance runs from 53 to 58%, a contrast of 5 points.", "Between 0.5 and 5 eV, a small sphere of it in water absorbs with its most prominent peak at 2.34 eV, where its cross-section for each volume is 51 μm² per μm³ and ε is −2.0 + 3.9i for the polarisation that absorbs most. The sphere's plasmon needs ε₁ near −3.5 and a small ε₂.", "From 7.07 eV to 7.39 eV, ε₁ is negative for one polarisation and positive for another, and that is the widest of several such stretches. But to count as hyperbolic it has to be larger in size than ε₂ in both, and no such range is 0.05 eV wide. Within that stretch it comes nearest at 7.20 eV, where ε is −0.29 + 6.6i along c and 0.62 + 6.9i along b."]}, "run_times": {"this_property": ["r²SCAN single point with independent-particle optics (12 atoms, 294 k-points, 100 empty bands): 53 min on 16 vCPUs (AMD EPYC)."]}}